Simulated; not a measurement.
{"formula": "CaZn2Al6", "space_group": "P4/mmm", "property": "optical response and colour of a metal", "method": {"name": "r²SCAN", "program": "dft", "known_error": "In our tests on 21 metals, its reflectance near 633 nm missed the measured one by 4 percentage points in the median, but by 19 to 28 in copper, TiN and AuAl₂, and in an earlier test by 38 in VN."}, "notes": ["The spectrum is that of independent particles, without local fields or spin–orbit coupling. The free electrons' damping isn't calculated, but taken as 0.1 eV. The transitions between bands are smeared by 0.1 eV, and their lifetimes, which would smooth peaks and dips, are left out.", "A reflectance is a flat surface's at normal incidence, and the colour is that of its mirror reflection in daylight. They and ε are means over polarisations. The film is free-standing and has that mean ε, and the sunlight is AM1.5G. The sphere is far smaller than the wavelength, and a value for a range is a mean over photon energy.", "The lowest plasmon is taken as the first energy at which ε₁ rises through zero with an ε₂ under 2, or under 5 if that zero is sharp. The strongest peak of energy loss can lie far higher. Over 8 eV ε₁ often grazes zero, so the plasmon can be many eV wide, and another zero could have counted. Its energy hasn't been tested against measurement."], "structure": {"cell": {"a": 4.02, "c": 9.847}, "sites": [["Ca", "1a", 0, 0, 0], ["Zn", "2h", 0.5, 0.5, 0.1256], ["Al", "1b", 0, 0, 0.5], ["Al", "1d", 0.5, 0.5, 0.5], ["Al", "4i", 0, 0.5, 0.2936]], "relaxed_in": "r²SCAN", "starting_structure": "a calculated one from the Alexandria database"}, "values": {"unscreened_plasma_energy_of_free_electrons_eV": 7.02, "least_unscreened_plasma_energy_over_polarisations_eV": 4.4, "polarisation_of_plasmon_and_onset": "across c", "lowest_plasmon_eV": 14.2, "interband_onset_eV": null, "reflectance_percent": {"450 nm": 78, "550 nm": 76, "633 nm": 78, "650 nm": 78}, "permittivity_at_633_nm": {"ε1": -27, "ε2": 40}, "interband_ε2": {"0.5 eV": 80, "0.75 eV": 52, "1 eV": 35, "1.25 eV": 43, "1.5 eV": 45, "2 eV": 37, "3 eV": 15, "5 eV": 2.1}, "plasmonic_quality_−ε1/ε2_at_633_nm": 0.66, "colour_CIELAB": {"L*": 90, "a*": 1, "b*": -1, "C*": 1}, "sunlight_absorbed_by_an_opaque_piece_percent": 23, "daylight_through_a_10_nm_film_percent": 10, "width_of_hyperbolic_range_eV": 0.0, "absorption_of_a_small_sphere_in_water_um2_per_um3": {"400 to 700 nm": 6.4, "700 to 1350 nm": 2.2}, "mean_interband_ε2_from_800_to_2500_nm": 47}, "ground_state": {"method": "r²SCAN", "program": "dft", "energy_above_hull_meV_per_atom": 44, "magnetic_order": "none"}, "notes_on_the_results": {"notes": ["The free electrons' plasma energy is 7.02 eV (8.0 across c and 4.4 along c). The plasmon is given for light polarised across c, where the crystal conducts best. With the transitions between bands, the lowest plasmon lies at 14.20 eV, where that polarisation's ε₁ rises through zero and ε₂, with the free electrons' part, is 0.19.", "Up to 8 eV, the mean ε₂ of the transitions between bands has a local peak of 56 at 1.7 eV. For light polarised across c, the ε₂ of the transitions between bands is already over 1 at 0.3 eV, the lowest energy that is looked at, so no onset is given. A clear window, in which it stays under 1 just above the plasmon, is looked for only where the plasmon lies under 5 eV.", "At 633 nm, depending on the polarisation, it reflects 78% across c and 76% along c, a contrast of 3 points by the unrounded values.", "The absorption of a small sphere of it in water has no strong, clear peak between 0.5 and 5 eV, but rises to 66 μm² per μm³ by 5 eV. The sphere's plasmon needs ε₁ near −3.5 and a small ε₂.", "From 0.72 eV to 1.70 eV, ε₁ is negative for one polarisation and positive for another. But to count as hyperbolic it has to be larger in size than ε₂ in both, and no such range is 0.05 eV wide. Within that stretch it comes nearest at 1.00 eV, where ε is −70 + 39i across c and 35 + 43i along c."]}, "run_times": {"this_property": ["r²SCAN single point with independent-particle optics (9 atoms, 384 k-points, 192-point k-mesh for the optics, 83 bands, k·p interpolation between the k-points): 52 s on 4 vCPUs (AMD EPYC)."]}}